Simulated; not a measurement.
{"formula": "Cu2AlBS4", "space_group": "I-4", "property": "point defect", "of": {"defect": "Be on B's site"}, "method": {"name": "HSE06 supercell at one k-point, with the atoms held where r²SCAN left them after a search in PBEsol, and corrected for its size", "program": "VASP 6.6.1, with our DFT code for the band gap and the permittivities, and pydefect 0.10.1 for the correction", "known_error": "Only two deep acceptors' levels were checked, which were 0.06 and 0.13 eV deeper than measured."}, "notes": ["Charges from +1 to −1 were calculated, in a supercell of 48 atoms whose images lie 9.5 Å apart. There, at one mean-value k-point, away from Γ, VASP relaxed eight defect structures with PBEsol, and then, with r²SCAN, the best at each charge that the defect held. A relaxation stops, often at its first step in the second functional, once it is predicted to gain under 4 meV more in the first or 8 meV in the second, and that gain is counted. One that runs out of steps may have up to 50 meV left. The size correction (after Kumagai and Oba) uses a static permittivity of 8.5.", "Only the nearest neighbours are listed, so longer bonds may be left out.", "The remaining notes are on the crystal's structure and ground state.", "r²SCAN puts Cu's and Ag's filled d levels too high, so such a compound's gap is typically 0.6 to 1.1 eV too narrow, and can close."], "caution": "Some of these results are doubtful; see the notes after them.", "structure": {"cell": {"a": 5.122, "c": 9.85}, "sites": [["Cu", "2a", 0, 0, 0], ["Cu", "2c", 0, 0.5, 0.25], ["Al", "2b", 0, 0, 0.5], ["B", "2d", 0, 0.5, 0.75], ["S", "8g", 0.2192, 0.2794, 0.6362]], "relaxed_in": "r²SCAN", "starting_structure": "a calculated one, made by putting other elements into a structure from the Materials Project or the Crystallography Open Database and relaxing it with the learned potential PET-OMat"}, "values": {"host_band_gap_eV": 3.0, "stable_charges": [0, -1], "transition_levels": [{"charges": "0/-1", "above_valence_band_eV": 0.37, "below_conduction_band_eV": 2.64}]}, "ground_state": {"method": "r²SCAN", "program": "our DFT code", "energy_above_hull_meV_per_atom": 12, "magnetic_order": "none"}, "notes_on_the_results": {"notes": ["VASP then ran HSE06 on three of the defect's structures and on the perfect cell, with the atoms held. Those are the states that were stable in r²SCAN or might become so, and the hybrid hasn't tested any other charge. The valence-band top is the perfect cell's highest level, moved by r²SCAN's step from its k-point to the true top, and the gap of 3.0 eV is HSE06's by our DFT code.", "As the Fermi level rises through the gap, the defect's charge goes from 0 to −1. (0/−1) lies 0.37 eV above the valence-band top and 2.64 eV below the conduction-band bottom. No positive state was found to be stable in the gap (though the crossing (+1/0) lies only 0.25 eV inside the valence band).", "Counting from the valence-band top, the study from r²SCAN's energies, in the same gap, has (+1/0) at 0.40 eV; (0/−1) at 0.88 eV. Not all of that study's levels are settled.", "At a charge of −1, it has 4 S at 2.08 Å, where B had 4 S at 1.95 Å. At a charge of 0, with one unpaired electron, it has 4 S at 2.08 Å, where B had 4 S at 1.95 Å.", "HSE06 often makes so wide a gap too narrow, by a few tenths of an eV or, in the widest, by over 2 eV, so levels may lie further from one edge or both than is given, and one just inside the true gap may be missed."]}, "run_times": {"this_property": ["Our DFT code, r²SCAN single point (8 atoms, 75 k-points): 6 s on 4 vCPUs (AMD EPYC).", "Our DFT code, HSE06 single point with band energies (8 atoms, 75 k-points, bands at 4 k-points): 32 s on 16 vCPUs (AMD EPYC).", "Our DFT code, r²SCAN single point with band energies (8 atoms, 128 k-points, bands at 4 k-points): 6 s on 4 vCPUs (AMD EPYC).", "Our DFT code, r²SCAN DFPT Γ-point phonons, permittivity and Born charges with their ground state (8 atoms, 128 k-points, further k-points of its own for the field's response): 17 s on 16 vCPUs (AMD EPYC).", "pydefect, finite-size charge corrections, 10 runs: 2 to 3 s each on 4 vCPUs (AMD EPYC), summing to 23 s.", "Its runs, timed or not, include those on the perfect crystal, and the semilocal search for the defect's structures."]}}